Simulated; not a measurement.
{"formula": "Hf3Fe2Zn3", "space_group": "P-62m", "property": "magnetic ground state among collinear orders", "method": {"name": "r²SCAN", "program": "dft", "known_error": "On metals of V to Ni other than oxides and halides in our tests, it told rightly whether a magnet has a net moment or is an antiferromagnet in 82 of 96, made strong magnets' net moments 14% too large on average, and gave moments to 13 of 22 that have no magnetic order. Its competing phases and elements may have used any of our builds. Put on one zero, their energies agreed within 0.13 meV per atom in nine of ten, but about one magnetic run in fifty ended in another state."}, "notes": ["The moments are spins alone, and a site's is that within a sphere whose radius is about 0.4 of its atom's shortest bond.", "The values with spin–orbit coupling rest on a further run, with no atom moved and the spins started along c. All the others leave it out.", "The polarisation is averaged over about 0.1 eV.", "Moments that are too large can reverse the polarisation's sign, as they do in iron.", "r²SCAN puts the magnetic metals Cr, Fe and Co too low in energy beside many of their compounds, so one that has been made can seem unstable, most of all where that element is among its competing phases.", "In our tests r²SCAN made most magnetic metals' net moments too large, a few by over half. A weak moment can be several times too large, and even a large one may not be real."], "caution": "Some of these results are doubtful; see the notes after them.", "values": {"magnetic_order": "ferromagnetic", "kind_of_order_is_decided_in_this_method": true, "net_moment_μB_per_formula_unit": 3.23, "magnetisation_T": 0.28, "site_moments_μB": {"Hf": -0.17, "Fe": 2.06}, "spin_polarisation_at_fermi_level_percent": 9, "with_spin_orbit": {"sizes_of_spin_moments_μB": {"Hf": 0.17, "Fe": 2.05}, "net_spin_moment_μB_per_formula_unit": 3.22}, "without_it_on_the_same_k_points": {"sizes_of_spin_moments_μB": {"Hf": 0.17, "Fe": 2.06}, "net_spin_moment_μB_per_formula_unit": 3.24}, "list_of_orders": [{"order": "parallel spins", "energy_meV_per_magnetic_atom": 0}, {"order": "spins opposed in none of the Fe–Fe pairs at 3.49 Å and 1/3 at 3.82 Å", "energy_meV_per_magnetic_atom": 51}, {"order": "spins opposed in half of the Fe–Fe pairs at 3.49 Å and none at 3.82 Å", "energy_meV_per_magnetic_atom": 81}, {"order": "spins opposed in none of the Fe–Fe pairs at 3.49 Å and 2/3 at 3.82 Å", "energy_meV_per_magnetic_atom": 113}, {"order": "spins opposed in all of the Fe–Fe pairs at 3.49 Å and none at 3.82 Å", "energy_meV_per_magnetic_atom": 118}]}, "structure": {"cell": {"a": 6.616, "c": 3.49}, "sites": [["Hf", "3f", 0.4094, 0, 0], ["Fe", "2d", "1/3", "2/3", 0.5], ["Zn", "3g", 0.7672, 0, 0.5]], "relaxed_in": "r²SCAN", "starting_structure": "a calculated one from the Alexandria database"}, "ground_state": {"method": "r²SCAN", "program": "dft", "energy_above_hull_meV_per_atom": 142}, "notes_on_the_results": {"notes": ["By their coarse meshes of k-points, the list's energies can be several meV off.", "This is the lowest state found from 20 collinear starts. The list's distances and energies, per Fe, are from rougher runs with fewer k-points, on the structure relaxed from parallel spins. With the two compared states relaxed and with the full k-points, the best other state lies 22 meV per Fe higher. The list leaves out further states, from +149 up.", "The best other state, which lay at +51 meV per Fe in the rougher runs, has relaxed into a structure that differs from the ground state's by a strain of up to 2.0% and shifts of up to 0.07 Å. A start with parallel spins that is relaxed from there reaches no clearly lower form."]}}